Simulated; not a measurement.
{"formula": "C6H8N2O4", "space_group": "P2_1/c", "property": "band gap", "method": {"name": "HSE06, without phonons or spin–orbit coupling, but for the values that name the coupling", "program": "dft", "known_error": "In our tests on crystals of molecules or rare-gas atoms, HSE06's gap was 2 to 4.6 eV narrower than our G₀W₀'s and 3.8 narrower than one measured band gap, though 0.3 above one edge of absorption."}, "notes": ["HSE06's band edges were sought on its k-mesh, at points where the ground state's bands lie at or near their edges, and where its own levels pointed to a narrower gap. So a place that symmetry doesn't fix is usually taken from those bands, and is only rough.", "Coordinates of k are in the reciprocal axes of the conventional cell."], "caution": "The crystal's structure or ground state is in some doubt; see the notes after the results.", "values": {"band_gap_eV": 4.59, "gap_type": "indirect", "valence_top_at": "Γ", "conduction_bottom_at": "zone-boundary point k = (0.5, 0.5, 0.5)", "least_direct_gap_eV": 4.74, "least_direct_gap_at": "near k = (0.5, 0.42, 0)", "band_gap_with_spin_orbit_eV": 4.59}, "structure": {"cell": {"a": 3.493, "b": 7.218, "c": 14.901, "beta": 82.17}, "sites": [["C", "4e", 0.0062, 0.0495, 0.4134], ["C", "4e", 0.1179, 0.1252, 0.5565], ["C", "4e", 0.325, -0.0012, 0.813], ["H", "4e", 0.0111, 0.091, 0.3435], ["H", "4e", 0.216, 0.2739, 0.102], ["H", "4e", 0.2763, 0.1274, 0.9276], ["H", "4e", 0.4254, 0.6331, 0.281], ["O", "4e", 0.1819, 0.1214, 0.7722], ["O", "4e", 0.3766, 0.0041, 0.8986], ["N", "4e", 0.1239, 0.1738, 0.47]], "relaxed_in": "r²SCAN+rVV10", "starting_structure": "a measured one from the Crystallography Open Database"}, "ground_state": {"method": "r²SCAN+rVV10", "program": "dft", "energy_above_hull_meV_per_atom": 242, "band_gap_eV": 3.39, "magnetic_order": "none"}, "notes_on_the_results": {"notes": ["Spin–orbit coupling doesn't change the gap in r²SCAN on this structure, and so is taken not to change HSE06's.", "The remaining notes are on the crystal's structure and ground state.", "The crystal's relaxation moved far from the starting structure.", "Its volume ends 11% smaller and its cell's c ends 8% shorter than in the measured structure from which it began. The calculation leaves out thermal and zero-point expansion.", "Learned potentials relaxed some other structures of this formula and put them higher, and DFT didn't calculate them, so one may still be lower."]}, "run_times": {"this_property": ["HSE06 single point with band energies (40 atoms, 24 k-points, bands at 6 k-points): 24 s on 16 vCPUs (AMD EPYC).", "r²SCAN single point, 2 runs (40 atoms): 7 s (36 k-points) and 7 s (108 k-points) on 16 vCPUs (AMD EPYC).", "r²SCAN single point with band energies, 3 runs (40 atoms, 36 k-points): from 8 s (bands at 36 k-points) to 9 s (bands at 64 k-points) on 16 vCPUs (AMD EPYC), summing to 25 s.", "r²SCAN+SOC single point with band energies (40 atoms, 36 k-points, with a search for the band edges over many further k-points): 17 s on 16 vCPUs (AMD EPYC).", "Together these used 21 vCPU-minutes.", "Of these, the runs added for a study of the band edges with spin–orbit coupling (methods run: r²SCAN, r²SCAN+SOC) used 15 vCPU-minutes.", "A calculation may also rest on runs that weren't added for it."]}}